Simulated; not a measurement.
{"formula": "Sr2Pt3ZnGe4", "space_group": "P-4m2", "property": "plasma frequency and Fermi velocity", "method": {"name": "r²SCAN", "program": "The DFT code and BoltzTraP2 26.3.1", "known_error": "In our tests on 28 metals, its plasma frequencies missed the measured ones by 13% in the median and were mostly too high, most of all in the magnets Fe and FeSn, at 1.7 and 2.6 times the measured."}, "notes": ["BoltzTraP2 interpolated the bands from 1672 irreducible k-points. The sums over the Fermi surface are at 300 K, without spin–orbit coupling. The plasma frequency is Drude's, unscreened. All electrons are taken to have one mean free path λ, which isn't calculated. Correlations that make electrons heavier are left out."], "values": {"plasma_frequency_eV": 4.9, "rms_fermi_velocity_1e5_m_per_s": 6.72, "resistivity_times_mean_free_path_1e-16_ohm_m2": 14.4, "lowest_plasma_frequency_eV": 3.59, "highest_plasma_frequency_eV": 5.44, "resistivity_times_mean_free_path_along_best_axis_1e-16_ohm_m2": 11.8, "resistivity_times_mean_free_path_along_worst_axis_1e-16_ohm_m2": 25.5}, "structure": {"cell": {"a": 4.39, "c": 10.24}, "sites": [["Sr", "2g", 0, 0.5, 0.2504], ["Pt", "1a", 0, 0, 0], ["Pt", "2g", 0, 0.5, 0.6205], ["Zn", "1b", 0.5, 0.5, 0], ["Ge", "1c", 0.5, 0.5, 0.5], ["Ge", "1d", 0, 0, 0.5], ["Ge", "2g", 0, 0.5, 0.8669]], "relaxed_in": "r²SCAN", "starting_structure": "a calculated one from the Alexandria database"}, "ground_state": {"method": "r²SCAN", "program": "dft", "energy_above_hull_meV_per_atom": 11, "magnetic_order": "none"}, "notes_on_the_results": {"notes": ["The plasma frequency is 5.44 eV in the ab plane and 3.59 along c, with a root mean square of 4.90. On their own k-mesh, these sums have 0.40 states per eV and atom at the Fermi level.", "The resistivity times λ is 11.8 × 10⁻¹⁶ Ω m² in the ab plane and 25.5 along c, with a harmonic mean of 14.4."]}, "run_times": {"this_property": ["r²SCAN single point with band energies (10 atoms, 256 k-points, bands at 50 k-points): 32 s on 4 vCPUs (AMD EPYC).", "r²SCAN single point with band energies, 9 runs (10 atoms, 256 k-points): from 15 s (bands at 115 k-points) to 44 s (bands at 836 k-points) on 16 vCPUs (AMD EPYC), summing to 4.6 min.", "BoltzTraP2, band interpolation and Boltzmann transport, 5 runs (10 atoms, 6 bands): from 7 s (115 irreducible k-points) to 26 s (1,672 irreducible k-points) on 4 vCPUs (AMD EPYC), summing to 58 s.", "Together these used 80 vCPU-minutes."]}}